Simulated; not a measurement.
{"formula": "KPuCl6", "space_group": "C2/m", "property": "refractive index and optical absorption", "method": {"name": "r²SCAN+rVV10 by independent particles, moved to HSE06's gap, without excitons, local fields, phonons or spin–orbit coupling", "program": "dft", "known_error": "We have no test on magnets, and in our tests on 54 other crystals with direct gaps over 1.2 eV, it missed the refractive index measured below the gap by 3% on average."}, "notes": ["Spin–orbit coupling, which is left out, splits a partly filled f shell, and may change the gap and this spectrum markedly.", "The onsets share the error of HSE06's gap. We have no test on such magnets, and in our tests on four magnetic dioxides of actinides HSE06 missed the measured gap by 0.3 eV on average.", "The remaining notes are on the crystal's structure and ground state.", "A partly filled 5f shell has several states in r²SCAN, and a calculation can end in one that is up to 0.1 eV per atom above the lowest, with another gap and another ranking of the magnetic orders.", "r²SCAN puts the filled 5f levels of plutonium too high and the empty ones too low, so the real gap may be much wider than r²SCAN's, as it was by 1.5 to 2 eV in our tests of three dioxides.", "r²SCAN+rVV10 can choose the wrong magnetic order, or give one to a crystal that really has none."], "caution": "Some of these results are doubtful; see the notes after them.", "values": {"refractive_index_at_long_wavelengths": 2.0, "electronic_permittivity": 4.0, "refractive_index_at_589_nm": 2.18, "refractive_index_at_589_nm_by_polarisation": {"nearly perpendicular to the bc plane": 1.93, "at 9° from c": 2.24, "along b": 2.36}, "birefringence_at_long_wavelengths": 0.081, "birefringence_at_589_nm": 0.431, "abbe_number": null, "onset_of_direct_absorption_at_1_per_μm_eV": 1.81, "onset_above_band_gap_eV": 0.01, "onset_of_direct_absorption_at_10_per_μm_eV": 2.4, "direct_absorption_at_589_nm_per_μm": 2.9, "efficiency_of_an_ideal_solar_cell_0.5_μm_thick_by_direct_absorption_percent": 26.1}, "structure": {"cell": {"a": 7.97, "b": 9.751, "c": 6.204, "beta": 103.9}, "sites": [["K", "2a", 0, 0, 0], ["Pu", "2d", 0, 0.5, 0.5], ["Cl", "4i", 0.2121, 0, 0.5973], ["Cl", "8j", 0.1142, 0.3207, 0.7877]], "relaxed_in": "r²SCAN+rVV10", "starting_structure": "a calculated one from the Alexandria database"}, "ground_state": {"method": "r²SCAN+rVV10", "program": "dft", "energy_above_hull_meV_per_atom": 65, "magnetic_order": "antiferromagnetic"}, "notes_on_the_results": {"notes": ["Every transition is moved up by 0.94 eV, which makes the least direct gap 1.80 eV, as in HSE06. That is also its band gap.", "The transition across r²SCAN+rVV10's least direct gap is weak: its Kane energy 2|p|²/m is 0.08 eV, as a mean over polarisations. No transition at that point up to 3.0 eV higher has a mean Kane energy of 1 eV.", "Some polarisation reaches 1 per μm at 1.80 eV, and at 2.08 eV all of them do, a spread of 0.28 eV. The first polarisation lies at 34° from a and the last at 12° from c, 82° apart.", "Up to 9 eV, the mean ε₂, smoothed by 0.1 eV, has 5 peaks, of which the lowest in energy and the most prominent are 2.0 at 2.9 eV, 2.7 at 4.9 eV, 3.2 at 6.8 eV and 2.7 at 8.5 eV.", "Light of 589 nm lies above the direct gap, so the index there is the real part of a complex one, which we haven't tested and which can change fast with the wavelength. The mean index doesn't rise from 656 nm to 486, where it is 2.28 and 2.08, so it has no Abbe number.", "Sunlight (AM1.5G) offers 19.6 mA/cm² above the band gap of 1.80 eV, of which a film 500 nm thick on a mirror, with no reflection at its front, absorbs 18.9. With only the radiative loss of a perfect absorber with that gap, a film's efficiency would be 26.1%. That is as uncertain as the absorption near the edge.", "The shift exceeds the gap that it corrects, so the strength of the absorption near the edge is uncertain. Where that absorption is strong, the index is uncertain too, even at long wavelengths. In a magnet one shift for all transitions is crude, and those within an ion's own shell, which colour many such crystals, are missing. With Pu, spin–orbit coupling could lower the edge by anything from almost nothing to about 1.2 eV, and no value from this spectrum is corrected for that. If p, d or f levels of Pu form a band edge, spin–orbit coupling mixes them, which can brighten a weak or forbidden transition, though not one that parity forbids, and can shrink the spread between polarisations. r²SCAN+rVV10 misplaces the f levels of Pu, so the transitions from or to them are unreliable.", "The remaining notes are on the crystal's structure and ground state.", "The crystal's relaxation moved far from the starting structure.", "The crystal's strongest bonds, judged by their lengths, formed layers before its relaxation, and now form a three-dimensional network.", "The ground state's moments on plutonium are the spins alone, without the orbital moments that spin–orbit coupling brings. The real moments on plutonium, and their order, may be quite different, or they may vanish."]}, "run_times": {"this_property": ["HSE06 single point with band energies, 2 runs (16 atoms, 18 k-points, bands at 5 k-points, spin-polarised): 9.3 to 12 min each on 16 vCPUs (AMD EPYC).", "PBEsol+U single point, 2 runs (16 atoms, 9 k-points, spin-polarised): 14 to 15 s each on 4 vCPUs (AMD EPYC).", "PBEsol+U search for the lowest filling of the orbitals (16 atoms, 9 k-points, spin-polarised, light settings): 65 s on 4 vCPUs (AMD EPYC).", "r²SCAN+rVV10 single point with independent-particle optics, 2 runs (16 atoms, 100 k-points, spin-polarised): 45 s (1 k-point for the optics, 50 empty bands) and 9.4 min (107 empty bands, k·p interpolation between the k-points) on 16 vCPUs (AMD EPYC).", "Together these used 8.4 vCPU-hours."]}}